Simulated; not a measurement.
{"step": "H in the O vacancy → the vacancy + H on a nearby anion, in a cell of charge +1", "site": "a vacancy of O", "place": "2.3 Å into the amorphous Al₂O₃ from interface 1, orthorhombic Hf₀.₅Zr₀.₅O₂(100) under amorphous Al₂O₃", "stack": "orthorhombic Hf₀.₅Zr₀.₅O₂(100) on amorphous Al₂O₃", "series": ["the reactions of one O vacancy (at O217, a vacancy of O) in a stack of orthorhombic Hf₀.₅Zr₀.₅O₂(100) on amorphous Al₂O₃, by the reagent", "the step H in the O vacancy → the vacancy + H on a nearby anion, in a cell of charge +1, at the O vacancy of amorphous Al₂O₃ in a stack of orthorhombic Hf₀.₅Zr₀.₅O₂(100) on amorphous Al₂O₃, by its depth at interface 1, orthorhombic Hf₀.₅Zr₀.₅O₂(100) under amorphous Al₂O₃"], "model": "The clean cell has 285 atoms and is 11.3 × 11.3 Å in the plane. It repeats 13 Å of orthorhombic Hf₀.₅Zr₀.₅O₂ and 11 Å of amorphous Al₂O₃, with no vacuum. The periodic stack has 13 Å of orthorhombic Hf₀.₅Zr₀.₅O₂(100), at its own lattice, and 11 Å of amorphous Al₂O₃, with two abrupt interfaces and no hydrogen. The crystal's longest axis is normal to the interfaces, so it is polarised along them, and not across them. The glass was melted and quenched between the crystal's faces, with springs to keep the crystal whole, on the learned potential NEP89, and then annealed on the learned potential PET-MAD, while a restraint kept the layers from polarising along the normal. This one was chosen from 8 that r²SCAN relaxed, by their energies, gaps, built-in fields and odd coordinations. It was made with Hf, of which Zr then replaced half, in an ordered pattern. r²SCAN aged it by keeping whichever of 322 local disturbances lowered it, and relaxed its atoms and its period. The disorder of so small a cell leaves a built-in field of about 0.3 V/nm in the orthorhombic Hf₀.₅Zr₀.₅O₂, in r²SCAN. It is one model of many possible local structures.", "method": "Plane-wave PAW DFT in our DFT code, with waves that fade out about a cutoff of 510 eV and end at 561, the one k-point (¼, ¼, ¼) and 0.01 eV of Gaussian smearing. A model of springs sketched routes for this step, with its possible partners and the sides from which they meet. A learned potential followed those, and proposed 4 routes. The meta-GGA r²SCAN took a single point at each one's top, and relaxed the ends of the lowest 3, with all atoms free in a fixed lattice. It ran a climbing-image nudged elastic band of five inner images on 2 of them, and the one with about the lowest top is given, with a preference for the named bonds and for low ends. The screened hybrid HSE06 then relaxed that route's ends and band again. The values in the double range-separated hybrid HISS are single points on HSE06's structures. A charge's periodic images are removed by this study's own solution of Komsa and Pasquarello's model for layered dielectrics. A band edge is the bulk's in the same functional, lined up by the potential in its layer. Every functional's start, top and end were solved with a search for lower electronic states. This is one step at one site of one model, and another mechanism can be lower. The energies have no vibrations, tunnelling or temperature.", "known_errors": "Against 10 measured activation energies of H₂'s reaction with dangling bonds and of the H's loss, with zero-point terms, HSE06 was 0.35 eV off on average (16% of their size). That missed our marks, but beat predicting no change between like cases. The others' mean misses were: HISS 0.36 eV (17%), r²SCAN 0.39 eV (18%). At the Si and Ge of a channel, its barriers counted from H₂ in the gas were on average 0.33 eV too low (21%), and its energies to free an H atom 0.48 eV too high (18%). Some of the measured barriers count from H₂ dissolved in the oxide, which could move that first error by 0.1 eV (6%) either way. Those are all in Si, SiGe, SiC or SiO₂, and no other material's, passivant's or step's energy was checked. In 162 cases drawn at random, a wider search from another seed found a top over 0.1 eV lower in r²SCAN for 11, by up to 1.05 eV (65% of its barrier). In 124 cases, VASP's r²SCAN barrier on the same structures differed by 0.01 eV on average (0.9%).", "notes": ["In r²SCAN another route's end, with the products placed otherwise, lies 0.06 eV under this one's, so the barrier from there is that much higher."], "conventions": "The reaction energy is the end's less the start's. Each is this route's own local minimum, with the reactants or the products side by side, and their lowest form can lie well under it. Atoms keep their numbers in the clean stack, but for added ones and the site's own H, which follow those, and z runs across the layers. Each near atom is given in one periodic image, so a bond may cross the cell's edge. An IAO charge is an atom's charge in our DFT code's intrinsic atomic orbitals. This thin cell's gap is wider than the bulk's, so it can hold a carrier on atoms that it would leave in a thick layer.", "bonds_in_HSE06": {"broken": ["Al152–O228", "Al172–O274", "Al197–H286"], "formed": ["O228–H286"]}, "barrier_eV": {"HSE06": 3.37, "HISS": 3.67, "r²SCAN": 3.43}, "reverse_barrier_eV": {"HSE06": 0.97, "HISS": 1.08, "r²SCAN": 0.81}, "reaction_energy_eV": {"HSE06": 2.4, "HISS": 2.59, "r²SCAN": 2.62}, "agreement_of_the_functionals": {"spread_of_the_barrier": "0.30 eV, or 9% of HSE06's barrier", "all_give_the_reaction_energy_one_sign": true}, "paths": {"HSE06": {"distance_along_it_angstrom": [0.0, 0.6, 1.16, 1.85, 2.42, 3.04, 3.65], "uncorrected_energy_eV": [0.0, 0.3, 0.72, 1.95, 3.36, 2.63, 2.39], "lengths_angstrom": {"Al152–O228": [1.98, 1.99, 2.05, 2.21, 2.27, 2.42, 2.46], "Al172–O274": [1.85, 2.09, 2.71, 2.87, 2.98, 3.2, 3.3], "Al172–H286": [2.86, 2.41, 1.94, 1.82, 1.79, 2.07, 2.25], "Al197–H286": [1.68, 1.66, 1.72, 2.06, 2.51, 3.03, 3.45], "O228–H286": [2.81, 2.62, 2.44, 1.89, 1.27, 0.99, 0.99]}}, "r²SCAN": {"distance_along_it_angstrom": [0.0, 0.6, 1.17, 1.81, 2.5, 3.12, 3.7], "uncorrected_energy_eV": [0.0, 0.28, 0.69, 1.7, 3.41, 2.81, 2.61], "lengths_angstrom": {"Al152–O228": [1.97, 1.98, 2.03, 2.16, 2.24, 2.4, 2.42], "Al172–O274": [1.85, 2.06, 2.7, 2.86, 3.01, 3.21, 3.27], "Al172–H286": [2.85, 2.41, 1.95, 1.82, 1.79, 2.09, 2.25], "Al197–H286": [1.69, 1.66, 1.71, 2.01, 2.55, 3.06, 3.45], "O228–H286": [2.81, 2.62, 2.48, 1.98, 1.25, 0.99, 0.99]}}}, "hydrogen's_vibrations_in_r²SCAN": {"moving_atoms_with_all_others_held": ["H286"], "harmonic_modes_per_cm": {"start": [764, 876, 1547], "top": ["1338i", 919, 1552], "end": [861, 1145, 3124]}, "zero_point_energy_to_add_eV": {"barrier": {"H": -0.044, "D": -0.031}, "reverse_barrier": {"H": -0.165, "D": -0.117}, "reaction_energy": {"H": 0.12, "D": 0.085}}}, "rates": {"about": "Estimates as (kT/h) exp(−barrier/kT), with any zero-point term above, and with no entropy or tunnelling. They are for atoms that already lie as at that end, so the supply of a reactant isn't in them. A barrier under 0.15 eV has none, nor has a path with no top between its ends, or an end that is held or that lies over a dip. The isotope ratio is from the harmonic partition functions of the modes above. An error of 0.1 eV is a factor of 18 at 125 °C, and of 6 at 400 °C.", "forward at 125 °C": {"log10_per_second": {"HSE06": -29.2, "HISS": -33.0, "r²SCAN": -29.9}, "spread_in_decades": 3.8, "rate_over_that_with_D_for_every_moving_H": 1.6}, "forward at 400 °C": {"log10_per_second": {"HSE06": -11.8, "HISS": -14.0, "r²SCAN": -12.2}, "spread_in_decades": 2.2, "rate_over_that_with_D_for_every_moving_H": 1.5}, "reverse at 125 °C": {"log10_per_second": {"HSE06": 2.7, "HISS": 1.3, "r²SCAN": 4.8}, "spread_in_decades": 3.5, "rate_over_that_with_D_for_every_moving_H": 4.2}, "reverse at 400 °C": {"log10_per_second": {"HSE06": 7.1, "HISS": 6.3, "r²SCAN": 8.3}, "spread_in_decades": 2.0, "rate_over_that_with_D_for_every_moving_H": 2.4}}, "electrons_in_HSE06": {"gap of orthorhombic Hf₀.₅Zr₀.₅O₂, eV": 5.57, "start": {"iao_charges": {"H286": -0.26, "Al197": 1.23, "Al172": 1.32, "Al200": 1.25, "O228": -0.89}}, "top": {"iao_charges": {"H286": 0.22, "Al197": 1.02, "Al172": 1.15, "Al200": 1.21, "O228": -0.83}, "localised orbitals over the valence edge of orthorhombic Hf₀.₅Zr₀.₅O₂": [{"eV": 1.24, "spin": "both", "filling": 1.0, "largest_shares": {"H286": 0.24, "Al197": 0.17, "O228": 0.13, "Al172": 0.09}}]}, "end": {"iao_charges": {"H286": 0.38, "Al197": 0.96, "Al172": 0.95, "Al200": 1.2, "O228": -0.75}, "localised orbitals over the valence edge of orthorhombic Hf₀.₅Zr₀.₅O₂": [{"eV": 1.49, "spin": "both", "filling": 1.0, "largest_shares": {"Al197": 0.26, "Al172": 0.25, "O146": 0.07, "O261": 0.05}}]}}, "ends_in_HSE06": {"start": [{"atom": "H286", "bonds_angstrom": {"Al197": 1.683}}, {"atom": "Al197", "bonds_angstrom": {"H286": 1.683, "O282": 1.731, "O207": 1.742, "O242": 1.757}, "bond_angles_degrees": [97.1, 103.7, 107.4, 109.5, 114.6, 124.8]}, {"atom": "Al172", "bonds_angstrom": {"O223": 1.758, "O228": 1.786, "O261": 1.799, "O274": 1.849}, "bond_angles_degrees": [89.5, 90.9, 111.4, 115.1, 119.1, 126.9]}, {"atom": "Al200", "bonds_angstrom": {"O253": 1.781, "O227": 1.788, "O283": 1.793, "O261": 1.884}, "bond_angles_degrees": [82.2, 95.7, 99.7, 102.1, 106.9, 160.8]}, {"atom": "O228", "bonds_angstrom": {"Al172": 1.786, "Al192": 1.812, "Al152": 1.978}, "bond_angles_degrees": [91.9, 113.6, 154.2]}], "end": [{"atom": "H286", "bonds_angstrom": {"O228": 0.986}}, {"atom": "Al197", "bonds_angstrom": {"O282": 1.773, "O207": 1.774, "O242": 1.794}, "bond_angles_degrees": [103.6, 104.4, 105.8]}, {"atom": "Al172", "bonds_angstrom": {"O223": 1.765, "O261": 1.842, "O228": 1.884}, "bond_angles_degrees": [100.6, 109.6, 110.6]}, {"atom": "Al200", "bonds_angstrom": {"O227": 1.757, "O253": 1.773, "O283": 1.793, "O261": 1.883}, "bond_angles_degrees": [82.4, 97.5, 98.9, 106.3, 111.3, 153.9]}, {"atom": "O228", "bonds_angstrom": {"H286": 0.986, "Al192": 1.87, "Al172": 1.884}, "bond_angles_degrees": [98.1, 110.8, 124.9]}]}, "near_atoms_in_HSE06_angstrom": {"start": {"H286": [0.76, 1.16, -0.34], "O228": [-0.35, -1.42, -0.2], "Al172": [0.63, -1.35, -1.69], "O212": [-1.4, 0.57, 1.39], "Al152": [-0.66, -1.16, 1.74], "Al197": [1.77, 1.94, 0.76], "Al200": [-0.68, 1.46, -1.9], "Al195": [-1.05, 2.25, 1.06], "O261": [0.39, 0.12, -2.7], "O243": [1.06, -0.86, 2.36], "O253": [-1.95, 0.23, -2.12], "O283": [-1.45, 2.48, -0.65], "Al192": [-1.65, -2.36, -1.03], "O282": [0.53, 2.83, 1.59], "O223": [2.33, -1.81, -1.62], "Al179": [-3.14, 0.09, 1.1], "O231": [-2.59, -1.61, 1.48], "O146": [3.58, 0.33, -0.61], "O230": [-0.21, -2.96, 2.07], "O274": [-0.72, -2.23, -2.6], "O207": [2.81, 2.91, -0.25], "O233": [-1.16, -3.95, -0.44], "O254": [1.81, 2.28, -2.74], "Al170": [3.22, 1.84, -1.69], "Al171": [0.14, -4.12, 0.8]}, "top, those over 0.1 Å from the start": {"H286": [0.0, 0.0, 0.0], "O228": [-0.3, -1.22, -0.21], "Al172": [1.08, -0.67, -1.26], "Al152": [-0.77, -1.15, 2.0], "Al197": [1.69, 1.73, 0.69], "Al192": [-1.57, -2.24, -1.17], "O282": [0.53, 2.76, 1.51], "O223": [2.4, -1.75, -1.53], "O274": [-0.91, -2.28, -2.8], "O207": [2.73, 2.81, -0.24], "O233": [-1.1, -3.82, -0.47]}, "end, those over 0.1 Å from the start": {"H286": [-0.87, -0.43, -0.03], "O228": [-0.42, -1.25, -0.33], "Al172": [1.11, -0.44, -1.09], "Al152": [-0.79, -1.17, 2.09], "Al197": [1.73, 1.73, 0.64], "Al200": [-0.7, 1.52, -2.0], "Al192": [-1.61, -2.36, -1.26], "O282": [0.55, 2.75, 1.5], "O223": [2.35, -1.65, -1.41], "O231": [-2.62, -1.59, 1.6], "O146": [3.69, 0.37, -0.61], "O274": [-0.95, -2.31, -2.86], "O233": [-1.1, -3.87, -0.49]}}, "other_routes_in_r²SCAN": ["Its top lies 0.15 eV over the given one's."], "run_times": ["r²SCAN relaxation in our DFT code (285 atoms): 179 s on 16 vCPUs (AMD EPYC).", "r²SCAN single point with a search for lower states in our DFT code, 4 runs (285 atoms): 318 to 1,091 s each on 16 vCPUs (AMD EPYC, Intel Xeon).", "sketches of the reaction's routes from a model of springs: 5 s on 2 vCPUs (AMD EPYC).", "searches for saddles and their ends with a learned potential, and not DFT (285 atoms): 70 s on one shared H100.", "r²SCAN single point in our DFT code, 4 runs (285 atoms): 81 to 156 s each on 16 vCPUs (AMD EPYC, Intel Xeon).", "r²SCAN relaxation of a reaction's end in our DFT code, 6 runs (285 atoms): 216 to 421 s each on 16 vCPUs (AMD EPYC, Intel Xeon, Intel Xeon 6975P-C).", "r²SCAN elastic band in our DFT code, 2 runs (285 atoms): 1,085 to 1,270 s each on 16 vCPUs (AMD EPYC, Intel Xeon).", "HSE06 relaxation in our DFT code (285 atoms): 685 s on 16 vCPUs (AMD EPYC).", "HSE06 single point with a search for lower states in our DFT code (285 atoms): 51 s on one H200.", "HSE06 relaxation of a reaction's end in our DFT code, 2 runs (285 atoms): 379 to 469 s each on 16 vCPUs (AMD EPYC).", "HSE06 elastic band in our DFT code (285 atoms): 3,176 s on 32 vCPUs (AMD EPYC).", "HSE06 single point with a search for lower states in our DFT code, 3 runs (285 atoms): 1,323 to 3,665 s each on 32 vCPUs (AMD EPYC, Intel Xeon).", "HISS single point with a search for lower states in our DFT code, 3 runs (285 atoms): 1,321 to 3,488 s each on 32 vCPUs (AMD EPYC, Intel Xeon).", "HISS single point with a search for lower states in our DFT code (285 atoms): 72 s on one H200.", "r²SCAN displacements of hydrogen in our DFT code, 3 runs (285 atoms): 453 to 625 s each on 16 vCPUs (Intel Xeon)."]}